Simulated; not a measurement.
{"formula": "Eu4Bi3", "space_group": "I-43d", "property": "Bader charges", "method": {"name": "r²SCAN+rVV10, with Bader's analysis of the density", "program": "our DFT code", "known_error": "In our tests on over 100 crystals, our DFT code's and VASP's mean charges of an element differed by 0.01 e in the median, and by about 0.3 e at most, in perchlorates, where our DFT code's match a calculation with all the electrons."}, "notes": ["A Bader charge is not an oxidation state: in a salt it's usually smaller, and in an alloy it also counts how the atoms share the space.", "Our own script averages the atoms' charges, and gives any maximum of the density on a bond between two like atoms of a non-metal or metalloid to those atoms.", "Electrons between the atoms, as in an electride, count as an atom's unless the density has a maximum there.", "The values leave out spin–orbit coupling.", "The remaining notes are on the crystal's structure and ground state.", "r²SCAN can make the volume of a compound of divalent Eu 5% too small."], "caution": "The crystal's structure or ground state is in some doubt; see the notes after the results.", "structure": {"cell": {"a": 9.81}, "sites": [["Eu", "16c", 0.0725, 0.0725, 0.0725], ["Bi", "12a", 0.375, 0, 0.25]], "relaxed_in": "r²SCAN+rVV10", "starting_structure": "a calculated one from the Materials Project"}, "values": {"mean_charges_e": {"Eu": 1.28, "Bi": -1.71}, "mean_basin_volumes_Å3": {"Eu": 23.0, "Bi": 48.0}}, "ground_state": {"method": "r²SCAN+rVV10", "program": "our DFT code", "energy_above_hull_meV_per_atom": 0, "magnetic_order": "antiferromagnetic", "kind_of_order_is_decided_in_this_method": false}, "notes_on_the_results": {"notes": ["The remaining notes are on the crystal's structure and ground state.", "The magnetic order is undecided, since the lowest states are too close to rank with confidence.", "r²SCAN puts europium's filled 4f states too high, which often closes a gap. In that functional the crystal's electrons nearly fill whole bands, so the real one may well be a semiconductor.", "Spin–orbit coupling takes the ground state's density of states at the Fermi level from 1.36 to 2.80 per eV per atom. So large a change may come from a sharp peak, and is then unreliable.", "r²SCAN+rVV10 can choose the wrong magnetic order in a metal."]}, "run_times": {"this_property": ["Our DFT code, r²SCAN+rVV10 single point with Bader charges (28 atoms, 108 k-points, spin-polarised): 6.1 min on 16 vCPUs (AMD EPYC)."]}}